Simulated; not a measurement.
{"subject": "Diffusion of one Zn adatom at a close-packed step of Ag(100)", "series": ["Adatoms at a close-packed step of Ag(100), in which the adatom changes", "Zn adatoms at a close-packed step of metals' fcc (100) faces, in which the substrate's metal changes"], "substrate": "The cell has Ag₈₀ and one adatom, in 11.53 × 13.21 Å at 84°, and is 24.0 Å high. It was cut from the fcc crystal (a = 4.077 Å in r²SCAN+rVV10), with close-packed rows along x, and its lowest 40 atoms are held. The slab is the vicinal (9 1 1) face, whose straight steps have no kinks and lie only four or five rows apart. The clean slab was relaxed in each semilocal method, also from one random shake, which found nothing lower by over 0.02 eV. No other reconstruction was tried, whatever the real face does.", "method": {"r²SCAN+rVV10": "Plane-wave PAW in the DFT code, with a cutoff of 450 eV (the middle of a smooth one), 3 × 3 k-points centred on Γ, Gaussian smearing of 0.15 eV extrapolated to zero, and a dipole correction. Sites and saddles were run without spin, unless a test of each found a lower magnetic state. Each site and saddle is converged to 0.03 eV/Å on DFT's own forces, and each saddle's DFT curvature along its path is negative or nearly zero, unless a doubt says otherwise. Forces had an SCF tolerance of 1e-6 eV an atom, which is looser than the default. Each energy had the default, and the program's search for lower electronic states.", "PBEsol": "Converged in the same way at its own lattice constant (-0.6%), with a cutoff of 420 eV. Its points began at r²SCAN+rVV10's, and it had no search of its own for other sites or paths.", "RPBE": "Converged in the same way at its own lattice constant (+3.3%), with a cutoff of 420 eV. r²SCAN+rVV10's points didn't give its barriers, so it had a search of its own, from those paths.", "search": "The learned potential PET-MAD-S v1.6.0, corrected to this case's 26 r²SCAN+rVV10 points, proposed the structures. From 19 unlike places it found 4 sites and traced 6 paths between sites, and 1 exchange with one surface atom, of which DFT followed the lowest if it came within about 0.6 eV of the hops. Every energy here is DFT's, but which sites a saddle joins, and the stability of each point in other directions, rest on that corrected potential.", "left_out": "The energies have no zero-point or thermal part, and no spin–orbit coupling. The cell is neutral, and the surface has no defects but those named."}, "known_errors": ["Against 5 measured barriers along steps, r²SCAN+rVV10's median error is 35% (0.27 eV), and against 10 measured Ehrlich–Schwoebel barriers it is 0.15 eV (120% of their mean size), with 0.68 eV the worst. PBEsol's are 39% and 136%, and RPBE's 30% and 98%. Always guessing the median measured value would err by 18% and 0.05 eV (44%), so both miss our marks. It was noticed afterwards that one measured descent probably counts from a trap at the step's brink. Counted so, r²SCAN+rVV10's median error falls to 0.10 eV (85%), which still misses. Real steps have kinks, at which descent can be easier. On flat faces, mostly of metals, r²SCAN+rVV10's barriers have a median error of 26% against 87 measurements, which misses our mark of 20%.", "Against 26 measured adsorption energies of metal atoms, nearly all on metals, r²SCAN+rVV10's median error is 26% (0.53 eV; always guessing the measured median gives 15%), and it binds too strongly in 21. That misses our mark of 10%.", "A harder search from other starts, begun on another potential, was made for 7 random cases of this sort (1 slower one had not ended, and may do worse). It changed none of 27 barriers by over 0.03 eV, and 1 more had a value in only one of the searches. Rearranged structures are only met by chance, and it met one over 0.1 eV below the usual search's lowest in none of those cases.", "In 4 random cases at steps, one more layer with a finer k-mesh and more vacuum changed barriers by a mean of 0.02 eV (4% of their mean size) and at most 0.05 eV, and adsorption energies by a mean of 0.01 eV (1% or less of their mean size) and at most 0.01 eV. It changed one case's Ehrlich–Schwoebel barriers by more, from +0.09 to -0.06 eV by a hop, and from -0.07 to -0.16 by exchange. Wider terraces weren't tried. "], "meanings": "An adsorption energy is from the clean slab and the free atom, and is negative where the atom binds. The terrace's hop runs along the step, between the first and second rows behind the edge's own. A barrier for descending counts from the lowest site at the brink, or from the terrace's if the brink has none. An Ehrlich–Schwoebel barrier is the descent's saddle less that of the terrace's hop. In an exchange the adatom takes the place of an atom of the edge, and pushes it out to the step's foot. Exchange on the terrace and along the foot isn't covered, though on some (100) faces it is the terrace's easier move.", "doubts": ["Some of these results are doubtful; see the notes after them."], "energies_eV": {"barrier for hopping on the terrace": {"r²SCAN+rVV10": 0.403, "PBEsol": 0.433, "RPBE": 0.211}, "barrier for hopping along the step's foot": {"r²SCAN+rVV10": 0.329, "PBEsol": 0.354, "RPBE": 0.216}, "barrier for descending by a hop": {"r²SCAN+rVV10": 0.465, "PBEsol": 0.487, "RPBE": 0.206}, "Ehrlich–Schwoebel barrier, by a hop": {"r²SCAN+rVV10": 0.149, "PBEsol": 0.134, "RPBE": 0.065}, "barrier for descending by exchange": {"r²SCAN+rVV10": 0.39, "PBEsol": 0.439, "RPBE": 0.322}, "Ehrlich–Schwoebel barrier, by exchange": {"r²SCAN+rVV10": 0.074, "PBEsol": 0.087, "RPBE": 0.18}, "energy at the step's foot, from the terrace": {"r²SCAN+rVV10": -0.271, "PBEsol": -0.267, "RPBE": -0.162}, "adsorption energy at the step's foot": {"r²SCAN+rVV10": -1.68, "PBEsol": -1.655, "RPBE": -0.725}}, "agreement_between_methods": ["The barrier for hopping along the step's foot spans 0.138 eV among these 3 methods, or 46% of their mean size.", "The adsorption energy at the step's foot spans 0.955 eV among these 3 methods, or 71% of their mean size.", "Of descent by a hop and descent by exchange, descent by a hop is lower in RPBE, while descent by exchange is lower in r²SCAN+rVV10 and PBEsol.", "They agree on the sign of each energy that more than one of them gives."], "rates_per_second": {"about": "At 25, 100, 250 and 400 °C, for crossing one copy of that saddle from the site that its barrier counts from, by transition-state theory with no tunnelling or recrossing. Every method takes r²SCAN+rVV10's prefactors, which treat the adatom alone, on a held slab, as a quantum harmonic oscillator. The prefactors haven't been checked against measurements, and an error of 0.1 eV in a barrier changes a rate 49-fold at 25 °C and 5.6-fold at 400 °C.", "hopping on the terrace": {"prefactor": "4.5e12, 4.5e12, 4.5e12, 4.4e12 (from vibrations of 3.3, 3.4 and 3.5 THz at the site, and 2.4 and 3.7 THz across the saddle)", "r²SCAN+rVV10": "6.9e5, 1.6e7, 5.8e8, 4.3e9", "PBEsol": "2.2e5, 6.4e6, 3.0e8, 2.5e9", "RPBE": "1.2e9, 6.3e9, 4.1e10, 1.2e11", "fastest_over_slowest": "5.7e3, 1.0e3, 1.4e2, 46"}, "hopping along the step's foot": {"prefactor": "3.8e12, 3.8e12, 3.8e12, 3.8e12 (from vibrations of 3.0, 3.3 and 3.8 THz at the site, and 2.4 and 4.2 THz across the saddle)", "r²SCAN+rVV10": "1.0e7, 1.4e8, 2.5e9, 1.3e10", "PBEsol": "3.9e6, 6.3e7, 1.5e9, 8.4e9", "RPBE": "8.5e8, 4.6e9, 3.1e10, 9.1e10", "fastest_over_slowest": "2.2e2, 73, 21, 11"}, "descending by a hop": {"prefactor": "5.4e12, 5.4e12, 5.3e12, 5.3e12 (from vibrations of 3.2, 3.3 and 3.5 THz at the site, and 2.1 and 3.4 THz across the saddle)", "r²SCAN+rVV10": "7.5e4, 2.8e6, 1.8e8, 1.8e9", "PBEsol": "3.2e4, 1.4e6, 1.1e8, 1.2e9", "RPBE": "1.8e9, 8.9e9, 5.5e10, 1.5e11", "fastest_over_slowest": "5.6e4, 6.2e3, 5.1e2, 1.3e2"}, "descending by exchange": {"prefactor": "4.5e12, 4.5e12, 4.5e12, 4.4e12 (assumed to be that for hopping on the terrace, so these rates may be tenfold off or more)", "r²SCAN+rVV10": "1.2e6, 2.4e7, 7.8e8, 5.3e9", "PBEsol": "1.7e5, 5.3e6, 2.6e8, 2.3e9", "RPBE": "1.6e7, 2.0e8, 3.5e9, 1.7e10", "fastest_over_slowest": "95, 38, 13, 7.5"}}, "sites_and_saddles_in_r²SCAN+rVV10": {"terrace site": {"nearest_neighbours_A": "3 Ag at 2.60, 1 Ag at 2.61", "distance_beyond_the_edge's_row_A": -4.28, "height_over_the_edge's_row_A": 1.63, "most_displaced_atom_of_the_slab": "Ag, by 0.08 Å", "adatom's_Bader_charge_e": 0.19, "adatom's_Hirshfeld_moment_muB": 0.0, "change_in_the_work_function_eV": -0.01, "atoms_around_the_adatom_A": "Zn 0.00 0.00 0.00; Ag -1.49 -1.21 -1.74; Ag 1.49 -1.21 -1.75; Ag 1.49 1.69 -1.30; Ag -1.49 1.69 -1.30; Ag 0.00 0.58 -3.54"}, "saddle on the terrace": {"energy_over_the_terrace_site_eV": 0.403, "nearest_neighbours_A": "1 Ag at 2.56, 1 Ag at 2.57", "distance_beyond_the_edge's_row_A": -4.29, "height_over_the_edge's_row_A": 2.17, "most_displaced_atom_of_the_slab": "Ag, by 0.04 Å", "adatom's_Bader_charge_e": 0.14, "adatom's_Hirshfeld_moment_muB": 0.0, "change_in_the_work_function_eV": -0.08, "adatom's_rough_share_of_the_motion_along_the_path": 0.97, "atoms_around_the_adatom_A": "Zn 0.00 0.00 0.00; Ag 0.00 -1.12 -2.30; Ag 0.00 1.78 -1.86; Ag -2.88 -1.08 -2.29; Ag 2.88 -1.08 -2.29; Ag 2.88 1.75 -1.85; Ag -2.88 1.75 -1.85"}, "site at the brink": {"energy_over_the_terrace_site_eV": 0.086, "nearest_neighbours_A": "2 Ag at 2.59, 2 Ag at 2.62", "distance_beyond_the_edge's_row_A": -1.43, "height_over_the_edge's_row_A": 1.61, "most_displaced_atom_of_the_slab": "Ag, by 0.09 Å", "adatom's_Bader_charge_e": 0.18, "adatom's_Hirshfeld_moment_muB": 0.0, "change_in_the_work_function_eV": 0.0, "atoms_around_the_adatom_A": "Zn 0.00 0.00 0.00; Ag 1.50 -1.22 -1.72; Ag -1.50 -1.22 -1.72; Ag 1.47 1.71 -1.33; Ag -1.47 1.71 -1.33; Ag 0.00 0.61 -3.53"}, "saddle of the descent by a hop": {"energy_over_the_terrace_site_eV": 0.551, "nearest_neighbours_A": "2 Ag at 2.60", "distance_beyond_the_edge's_row_A": 0.59, "height_over_the_edge's_row_A": 2.11, "most_displaced_atom_of_the_slab": "Ag, by 0.04 Å", "adatom's_Bader_charge_e": 0.13, "adatom's_Hirshfeld_moment_muB": 0.0, "change_in_the_work_function_eV": -0.08, "adatom's_rough_share_of_the_motion_along_the_path": 1.0, "atoms_around_the_adatom_A": "Zn 0.00 0.00 0.00; Ag 1.45 -0.25 -2.14; Ag -1.46 -0.25 -2.14; Ag 0.00 1.57 -3.82; Ag 1.44 -3.08 -2.57; Ag -1.44 -3.09 -2.56"}, "saddle of the descent by exchange": {"energy_over_the_terrace_site_eV": 0.477, "nearest_neighbours_A": "1 Ag at 2.48, 1 Ag at 2.51, 1 Ag at 2.55, 1 Ag at 2.77, 1 Ag at 2.81", "distance_beyond_the_edge's_row_A": -0.96, "height_over_the_edge's_row_A": 0.77, "most_displaced_atom_of_the_slab": "Ag, by 1.36 Å, with its neighbours 1 Zn at 2.51, 1 Ag at 2.69, 1 Ag at 2.76, 1 Ag at 2.95 Å", "adatom's_Bader_charge_e": 0.25, "adatom's_Hirshfeld_moment_muB": 0.0, "change_in_the_work_function_eV": 0.01, "adatom's_rough_share_of_the_motion_along_the_path": 0.55, "atoms_around_the_adatom_A": "Zn 0.00 0.00 0.00; Ag -0.97 -2.06 -0.98; Ag -0.94 2.33 -0.11; Ag 2.17 1.22 -0.58; Ag 1.96 -1.70 -0.95; Ag 0.60 0.01 -2.75; Ag -2.21 -0.02 -2.71; Ag 0.65 2.87 -2.30; Ag -3.59 1.14 -0.60"}, "site at the step's foot": {"energy_over_the_terrace_site_eV": -0.271, "nearest_neighbours_A": "1 Ag at 2.60, 1 Ag at 2.61, 2 Ag at 2.66, 1 Ag at 2.77", "distance_beyond_the_edge's_row_A": 2.86, "height_over_the_edge's_row_A": -0.3, "most_displaced_atom_of_the_slab": "Ag, by 0.11 Å", "adatom's_Bader_charge_e": 0.21, "adatom's_Hirshfeld_moment_muB": 0.0, "change_in_the_work_function_eV": 0.0, "atoms_around_the_adatom_A": "Zn 0.00 0.00 0.00; Ag 1.52 -1.07 -1.83; Ag -1.52 -1.06 -1.83; Ag 1.45 1.80 -1.33; Ag -1.45 1.79 -1.33; Ag 0.00 -2.76 -0.13; Ag 0.00 0.66 -3.62; Ag 2.88 -2.88 -0.13; Ag -2.89 -2.88 -0.13"}, "saddle along the step's foot": {"energy_over_the_terrace_site_eV": 0.059, "nearest_neighbours_A": "1 Ag at 2.50, 1 Ag at 2.70, 1 Ag at 2.84, 1 Ag at 2.85", "distance_beyond_the_edge's_row_A": 2.56, "height_over_the_edge's_row_A": 0.17, "most_displaced_atom_of_the_slab": "Ag, by 0.21 Å", "adatom's_Bader_charge_e": 0.18, "adatom's_Hirshfeld_moment_muB": 0.0, "change_in_the_work_function_eV": -0.02, "adatom's_rough_share_of_the_motion_along_the_path": 0.98, "atoms_around_the_adatom_A": "Zn 0.00 0.00 0.00; Ag 0.00 -0.72 -2.40; Ag 0.00 2.09 -1.71; Ag 1.42 -2.41 -0.54; Ag -1.42 -2.42 -0.54; Ag 2.89 -0.66 -2.21; Ag -2.90 -0.66 -2.21; Ag -2.88 2.16 -1.81; Ag 2.88 2.16 -1.81"}}, "clean_surface": {"work_function_eV": {"r²SCAN+rVV10": 4.22, "PBEsol": 4.33, "RPBE": 3.98}}, "free_atom": {"moment_muB": {"r²SCAN+rVV10": 0.0, "PBEsol": 0.0, "RPBE": 0.0}}, "notes_on_the_results": {"doubts": ["The separate search in RPBE gave a lower barrier for descending by a hop. Its saddle isn't quite r²SCAN+rVV10's, so the difference may be a missed path's, and not the functional's."]}, "run_times": ["r²SCAN+rVV10 relaxation of a bulk metal in the DFT code (1 atoms): 8 s on 8 vCPUs (AMD EPYC).", "r²SCAN+rVV10 relaxation of a clean slab (80 atoms): 482 s on 16 vCPUs (AMD EPYC).", "search for sites and paths on the learned potential PET-MAD-S v1.6.0 (81 atoms): 321 s on 8 vCPUs (AMD EPYC).", "r²SCAN+rVV10 single points that steer the search in the DFT code, 4 runs (81 atoms): 15 to 19 s each on one H100.", "search for sites and paths on the learned potential PET-MAD-S v1.6.0, corrected to the DFT points so far, 6 runs (81 atoms): 131 to 459 s each on 8 vCPUs (AMD EPYC, Intel Xeon).", "r²SCAN+rVV10 points that settle a minimum, and its search for lower states, in the DFT code, 3 runs (81 atoms): 41 to 53 s each on one H100.", "r²SCAN+rVV10 points that settle a saddle, and its search for lower states, in the DFT code, 4 runs (81 atoms): 39 to 53 s each on one H100.", "r²SCAN+rVV10 single point of a clean slab, with the search for lower states, in the DFT code (80 atoms): 451 s on 16 vCPUs (AMD EPYC).", "r²SCAN+rVV10 states of a free atom in the DFT code (1 atoms): 23 s on 8 vCPUs (AMD EPYC).", "r²SCAN+rVV10 single points for the adatom's vibrations in the DFT code, 6 runs (81 atoms): 24 to 30 s each on one H100.", "PBEsol relaxation of a bulk metal in the DFT code (1 atoms): 8 s on 8 vCPUs (AMD EPYC).", "PBEsol relaxation of a clean slab, 2 runs (80 atoms): 33 to 220 s each on 16 vCPUs (AMD EPYC).", "PBEsol single point of a clean slab, with the search for lower states, in the DFT code (80 atoms): 230 s on 16 vCPUs (AMD EPYC).", "PBEsol states of a free atom in the DFT code (1 atoms): 11 s on 8 vCPUs (AMD EPYC).", "PBEsol points that settle a minimum, and its search for lower states, in the DFT code, 3 runs (81 atoms): 25 to 42 s each on one H100.", "PBEsol points that settle a saddle, and its search for lower states, in the DFT code, 4 runs (81 atoms): 28 to 31 s each on one H100.", "RPBE relaxation of a bulk metal in the DFT code (1 atoms): 8 s on 8 vCPUs (AMD EPYC).", "RPBE relaxation of a clean slab, 2 runs (80 atoms): 33 to 305 s each on 16 vCPUs (AMD EPYC).", "RPBE single point of a clean slab, with the search for lower states, in the DFT code (80 atoms): 247 s on 16 vCPUs (AMD EPYC).", "RPBE states of a free atom in the DFT code (1 atoms): 7 s on 8 vCPUs (AMD EPYC).", "RPBE points that settle a minimum, and its search for lower states, in the DFT code, 4 runs (81 atoms): 28 to 46 s each on one H100.", "RPBE points that settle a saddle, and its search for lower states, in the DFT code, 5 runs (81 atoms): 33 to 57 s each on one H100.", "RPBE single points that steer the search in the DFT code, 4 runs (81 atoms): 14 to 17 s each on one H100."]}